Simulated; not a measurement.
{"formula": "Ni2PtCu2Ga2", "space_group": "C2/m", "property": "Bader charges", "method": {"name": "r²SCAN, with Bader's analysis of the density", "program": "our DFT code", "known_error": "In our tests on over 100 crystals, our DFT code's and VASP's mean charges of an element differed by 0.01 e in the median, and by about 0.3 e at most, in perchlorates, where our DFT code's match a calculation with all the electrons."}, "notes": ["A Bader charge is not an oxidation state: in a salt it's usually smaller, and in an alloy it also counts how the atoms share the space.", "Our own script averages the atoms' charges, and gives any maximum of the density on a bond between two like atoms of a non-metal or metalloid to those atoms.", "Electrons between the atoms, as in an electride, count as an atom's unless the density has a maximum there.", "The values leave out spin–orbit coupling."], "structure": {"cell": {"a": 7.997, "b": 3.636, "c": 6.074, "beta": 97.61}, "sites": [["Ni", "4i", 0.1396, 0, 0.4339], ["Pt", "2a", 0, 0, 0], ["Cu", "4i", 0.4278, 0, 0.3034], ["Ga", "4i", 0.2852, 0, 0.8127]], "relaxed_in": "r²SCAN", "starting_structure": "a calculated one from the Alexandria database"}, "values": {"mean_charges_e": {"Ni": -0.11, "Pt": -0.97, "Cu": 0.07, "Ga": 0.53}, "mean_basin_volumes_Å3": {"Ni": 11.3, "Pt": 19.4, "Cu": 11.1, "Ga": 11.7}}, "ground_state": {"method": "r²SCAN", "program": "our DFT code", "energy_above_hull_meV_per_atom": 75, "magnetic_order": "none"}, "run_times": {"this_property": ["Our DFT code, r²SCAN single point with Bader charges (7 atoms, 1,080 k-points): 21 s on 16 vCPUs (AMD EPYC)."]}}